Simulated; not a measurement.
{"subject": "Segregation of C as an interstitial to the Σ9 (221)[1-10] symmetric tilt boundary of RuAl (CsCl type)", "series": ["Guests as interstitials at the Σ9 (221)[1-10] symmetric tilt boundary of RuAl (CsCl type), in which the guest changes", "C as an interstitial at the grain boundaries of RuAl (CsCl type), in which the boundary changes"], "method": "Plane-wave PAW r²SCAN, at a cutoff of 450 eV, with no spin–orbit coupling, zero-point energy or entropy. The periodic cell has 144 sites and one guest for every 0.80 nm² of the boundary, 8.9 Å from its images. Its size is fixed, and its second boundary, whose atoms are held, is 12.2 Å away. The learned potential PET-MAD proposed forms at the boundary from 65 starts. r²SCAN relaxed 6 of those forms, mostly the likeliest to be lowest. The perfect crystal, in a cell of 128 sites, was searched likewise. The potential also started the guest on the host's sites, with that atom pushed into a hole or onto the face, and in further holes. Forms that DFT found lower from those are included. Throughout, the perfect crystal included, the guest is an added atom. It may prefer another sort of site, which isn't compared here. A guest beside a vacancy wasn't tried, and a large one may lie lower there. Relaxations ran to 0.015 eV/Å, looser than the program's default, on 5 k-points with a Gaussian smearing of 0.25 eV. Each energy is a single point on 30 k-points, at a smearing of 0.15 eV, with a search for lower electronic states, extrapolated to no smearing. In those the program solves a few k-points and interpolates to the rest, which isn't its default, and the search's trials take a coarser mesh. The other cells' meshes are about as dense. The other methods are such single points on r²SCAN's lowest structures, scaled to their own volume of RuAl: PBEsol (390 eV, lengths × 0.9975) and RPBE (390 eV, lengths × 1.0131). Neighbours are an element's atoms up to 1.25 times as far as its nearest. A segregation energy is a form's energy less that of the guest's lowest form in the perfect crystal, so a negative one means that the boundary binds it. Whether the guest would dissolve or precipitate isn't tested.", "known_errors": "In our tests on 6 cases in conducting compounds, twice the area moved the lowest segregation energy by 0.03 eV on average (3% of the mean size, and at most 0.05 eV), and the change in the work of separation by 0.02 eV on average (2% of the mean size, and at most 0.03 eV). Harder searches on other potentials found a form over 0.05 eV lower, in the bulk or at the boundary, in 1 of 20 random cases, and on the faces in 1 of 20. The wider cells were of NiAl, RuAl and TiN, the searches were in those, ZrN and TaN, and neither had a silicide or an antisite. An added guest in a conducting compound has many forms. ", "lab_check": "Too few measurements could be compared to pass or fail our segregation energies in conducting compounds. Against the only one, a loosely measured free energy in NiAl, r²SCAN bound the guest too strongly, by 438% of the measured size.", "clean_boundary": {"method": "r²SCAN", "crystal": "CsCl type", "sigma": 9, "disorientation_deg": 38.94, "energy_J_m2": 1.582, "excess_volume_A": 0.28, "work_of_separation_J_m2": 3.98, "roomiest_hole_radius_A": 2.03, "roomiest_hole_radius_in_the_bulk_A": 1.67, "repeat_in_coincidence_cells": 1, "found_by": "A search of 1,009 trials on interatomic potentials, ranked by the learned PET-MAD, varied the grains' slide, the boundary's number of atoms and its repeat, at the crystal's composition. r²SCAN relaxed the lowest candidates, and this is the lowest of those that ended soundly, or the simplest that ties with it. Another form lies within 3% of its energy."}, "in_the_perfect_crystal": [{"form": "interstitial", "r²SCAN": {"nearest_site_of_the_clean_cell_A": 1.49, "guest_to_neighbours_A": {"Al": [1.93, 1.93], "Ru": [2.02, 2.02, 2.02, 2.02]}, "guest_Voronoi_volume_A3": 7.9, "largest_move_of_the_host_A": 0.44, "guest_Bader_charge_e": -1.61}}, {"form": "interstitial", "r²SCAN": {"nearest_site_of_the_clean_cell_A": 1.49, "guest_to_neighbours_A": {"Ru": [1.78, 1.78], "Al": [2.2, 2.2, 2.2, 2.2]}, "guest_Voronoi_volume_A3": 8.6, "largest_move_of_the_host_A": 0.29, "guest_Bader_charge_e": -1.57, "above_the_lowest_eV": 1.33}}], "at_the_boundary": [{"form": "interstitial, 1.4 Å from the plane", "such_places_per_nm2": 14.98, "r²SCAN": {"nearest_site_of_the_clean_cell_A": 1.7, "guest_to_neighbours_A": {"Ru": [1.99, 2.01, 2.04, 2.09], "Al": [2.07, 2.29]}, "guest_Voronoi_volume_A3": 9.6, "largest_move_of_the_host_A": 0.63, "guest_Bader_charge_e": -1.28, "segregation_energy_eV": -0.97}}, {"form": "interstitial, 1.3 Å from the plane", "such_places_per_nm2": 7.49, "r²SCAN": {"nearest_site_of_the_clean_cell_A": 1.64, "guest_to_neighbours_A": {"Ru": [1.92, 1.92, 1.93], "Al": [2.08, 2.15]}, "guest_Voronoi_volume_A3": 10.1, "largest_move_of_the_host_A": 0.56, "guest_Bader_charge_e": -1.26, "segregation_energy_eV": -0.82}}, {"form": "interstitial, 1.4 Å from the plane", "such_places_per_nm2": 7.49, "r²SCAN": {"nearest_site_of_the_clean_cell_A": 1.45, "guest_to_neighbours_A": {"Ru": [1.93, 2.1, 2.1, 2.12], "Al": [2.11]}, "guest_Voronoi_volume_A3": 9.7, "largest_move_of_the_host_A": 0.66, "guest_Bader_charge_e": -1.11, "segregation_energy_eV": -0.76}}, {"form": "interstitial, 3.6 Å from the plane", "such_places_per_nm2": 14.98, "r²SCAN": {"nearest_site_of_the_clean_cell_A": 1.41, "guest_to_neighbours_A": {"Al": [1.95, 1.95], "Ru": [1.98, 2.01, 2.02, 2.05]}, "guest_Voronoi_volume_A3": 7.9, "largest_move_of_the_host_A": 0.55, "guest_Bader_charge_e": -1.57, "segregation_energy_eV": 0.18}}, {"form": "interstitial, 3.2 Å from the plane", "such_places_per_nm2": 7.49, "r²SCAN": {"nearest_site_of_the_clean_cell_A": 1.54, "guest_to_neighbours_A": {"Al": [1.92, 1.94], "Ru": [1.99, 2.02, 2.02, 2.06]}, "guest_Voronoi_volume_A3": 7.9, "largest_move_of_the_host_A": 0.4, "guest_Bader_charge_e": -1.63, "segregation_energy_eV": 0.25}}], "lowest_form": {"segregation_energy_eV": {"r²SCAN": -0.97, "PBEsol": -0.97, "RPBE": -0.87}, "agreement": "The methods agree on the sign. In r²SCAN, PBEsol and RPBE the boundary binds the guest. They span 0.10 eV, or 10% of the largest."}, "cohesion": {"method": "The cell is parted at the weakest cut that was found for the clean boundary (others may be as weak) by 13 Å of vacuum, with a dipole correction, and relaxed. The change in the work of separation is the guest's energy on the faces less that in its lowest form at the boundary (Rice and Wang's measure), so a positive one strengthens it and a negative one embrittles it. This is ideal brittle parting, with no plasticity, and it matters only as far as the guest gathers there. r²SCAN relaxed 4 of the potential's forms on the faces.", "lab_check": "Too few measurements could be compared to pass or fail our changes to cohesion in conducting compounds. r²SCAN had the right sign for 0 of 2 guests that mechanical tests find to strengthen NiAl's boundaries, or for 2 of 2 with the guest left where the cut finds it. No other compound was checked.", "doubts": ["Some of these results are doubtful; see the notes after them."], "with_the_guest_in_its_lowest_form_on_or_just_under_either_face": {"form": "added, 0.7 Å beneath the outermost plane of a face, though open to the vacuum", "r²SCAN": {"guest_to_neighbours_A": {"Ru": [1.95, 1.95, 1.97], "Al": [2.08]}, "largest_move_of_the_host_A": 0.37, "guest_Bader_charge_e": -0.96, "change_in_work_function_eV": 0.0, "segregation_energy_eV": -1.54}, "change_in_work_of_separation_eV_per_guest": {"r²SCAN": -0.57, "PBEsol": -0.55, "RPBE": -0.62}, "at_this_coverage": {"r²SCAN": {"J_m2": -0.11, "percent_of_the_clean_work": -2.9}}, "agreement": "The methods agree on the sign. In r²SCAN, PBEsol and RPBE it lowers the work of separation of the boundary. They span 0.07 eV, or 11% of the largest."}, "with_the_guest_left_where_that_cut_finds_it": {"form": "added, in the outermost plane of a face that ends in Al and Ru", "r²SCAN": {"guest_to_neighbours_A": {"Ru": [1.91, 1.95, 1.99], "Al": [2.1]}, "largest_move_of_the_host_A": 0.36, "guest_Bader_charge_e": -0.94, "change_in_work_function_eV": 0.03, "segregation_energy_eV": -1.28}, "change_in_work_of_separation_eV_per_guest": {"r²SCAN": -0.31, "PBEsol": -0.61, "RPBE": -0.62}, "at_this_coverage": {"r²SCAN": {"J_m2": -0.06, "percent_of_the_clean_work": -1.6}}, "agreement": "The methods agree on the sign. In r²SCAN, PBEsol and RPBE it lowers the work of this parting, which isn't the easiest. They span 0.31 eV, or 50% of the largest."}, "notes_on_the_results": {"doubts": ["Relaxed again without the guest, the host of the lowest form on the faces ends in another form, 0.40 eV below the clean parted cell in r²SCAN. The guest's energies there count from that host. If it takes that form only once the guest has gone, they're too high by as much.", "In r²SCAN and RPBE, on the faces, the cell without the guest is magnetic, which may be an artefact.", "In r²SCAN, PBEsol and RPBE, on the faces, the cell without the guest is magnetic, and the guest can change its moments.", "So its faces are metastable, and the value of a guest that disturbs them is unsure by up to about 0.4 eV."]}}, "structure": {"about": "The lowest form at the boundary, relaxed in r²SCAN, in Å, from the guest outwards. The boundary is normal to z.", "cell": [[6.328, 6.328, 0.0], [-6.328, 6.328, 0.0], [0.0, 0.0, 24.43]], "atoms": "C 0.00 0.00 0.00; Ru -1.26 1.53 -0.18; Ru 0.85 0.97 1.54; Ru 0.78 -1.74 0.73; Al -1.43 -0.51 1.41; Ru -1.15 -1.03 -1.41; Al 0.94 0.32 -2.06; Al 0.89 -2.66 -1.45; Al 2.97 -0.50 1.21; Al 0.85 3.16 0.24; Ru 2.98 1.57 -0.20; Ru -1.29 1.62 -2.73; Al -1.29 -3.20 0.24; Ru 2.96 -1.09 -1.45; Al 0.83 -1.10 3.24; Al -1.30 2.42 2.24; Al -3.35 0.30 -1.55; Ru -3.42 1.01 1.53; Ru -3.39 -1.80 0.75; Ru -1.28 0.31 3.71; Ru -1.28 -2.54 2.75; Ru 0.87 -1.79 -3.63; Al -1.25 3.74 -1.46; Al 2.94 -3.14 0.23; Al -1.22 -0.46 -4.11; Ru 3.06 1.61 -2.73; Al 2.96 2.43 2.23; Al -3.36 -2.59 -1.44; Al 0.88 3.16 -3.15; Al 0.84 1.68 4.17; Al -1.23 -3.12 -3.13; Al 0.81 -3.91 2.27; Ru 2.93 0.30 3.65; Ru 2.92 -2.52 2.71; Ru 0.87 1.04 -4.52; Ru 0.83 3.77 2.73; Ru -1.27 4.50 0.74; Al -3.41 -1.09 3.24; Ru 0.86 -4.76 -0.16; Al 2.96 -0.47 -4.12; Ru -3.33 -1.76 -3.62; Al 5.08 0.30 -1.36; Al 2.97 -3.14 -3.14; Ru 5.06 0.99 1.53; Ru 0.86 5.24 -1.44; Ru 0.85 -4.77 -2.73; Al -3.40 1.68 4.12; Ru -3.36 1.01 -4.42; Al -5.51 -0.52 1.23; Al -1.28 -1.77 5.24; Ru 0.83 -3.22 4.69; Ru -1.28 3.11 4.67; Ru 0.83 -0.40 5.70; Al -1.25 2.46 -5.14; Ru -1.25 4.57 -3.65; Al 5.05 -1.09 3.20; Al 2.94 -1.77 5.22; Al 0.87 -1.06 -6.10; Ru -1.24 -2.50 -5.61; Ru 2.95 3.11 4.68; Al -1.27 0.99 6.16; Al -1.28 -4.68 4.13; Al 2.98 2.46 -5.14; Al 0.87 -3.89 -5.14; Ru -5.50 0.29 3.67; Ru -3.38 -0.39 5.70; Ru -1.25 0.31 -6.56; Ru 5.10 1.01 -4.41; Ru 2.97 -2.50 -5.62; Al -5.45 -0.51 -4.11; Ru 0.87 3.83 -5.63; Al 2.95 0.98 6.13; Al 0.84 4.55 5.22; Al -3.35 -1.06 -6.10; Ru 0.84 2.43 6.63; Ru 2.98 0.32 -6.56; Al 0.86 1.70 -7.05; Al 0.84 -2.53 7.11; Ru 5.05 -0.40 5.69; Ru -1.27 -3.91 6.62; Ru -3.39 2.43 6.62; Al -3.35 1.69 -7.01; Al 5.08 -1.06 -6.10; Ru -1.27 -1.09 7.85; Al -1.27 3.80 7.10; Al 0.84 0.41 8.13; Al 0.83 -5.36 6.14; Ru 0.86 -3.20 -7.56; Al -3.38 -2.53 7.10; Ru -1.25 3.13 -7.56; Al -1.25 -1.75 -8.11; Ru 2.95 -1.09 7.84; Al -1.24 -4.64 -7.01; Ru -5.46 0.31 -6.56; Ru 0.86 -0.39 -8.58; Ru 2.98 3.13 -7.57; Al -3.38 0.42 8.13; Al 2.97 -1.75 -8.12; Ru -1.27 1.70 8.60; Al -1.25 0.99 -9.02; Ru -3.36 -0.38 -8.58; Ru 2.95 1.69 8.59; Al 0.86 4.57 -8.12; Ru 0.84 5.23 7.84; Al 2.97 0.99 -9.02; Al 5.06 0.41 8.13; Al 0.85 3.06 9.10; Ru 0.85 -1.66 9.51; Al -1.26 -3.27 9.10; Ru 0.84 -4.64 8.59; Ru 0.86 2.44 -9.51; Ru 5.08 -0.38 -8.58; Al 2.96 -3.27 9.10; Ru -3.37 -1.66 9.51; Al 0.86 -2.52 -9.98; Ru -1.25 -3.89 -9.50; Ru -3.36 2.43 -9.50; Al 0.86 -5.33 -9.02; Ru -1.26 4.67 9.51; Al -1.25 3.81 -9.98; Al -3.36 -2.52 -9.98; Ru -1.25 -1.09 -10.72; Ru 0.85 1.01 10.77; Al -1.26 -0.39 10.77; Al 0.85 0.42 -11.02; Al -1.26 2.52 10.77; Al 2.96 -0.39 10.77; Ru 2.97 -1.09 -10.73; Ru -3.37 1.01 10.77; Al 2.96 2.52 10.77; Al 0.85 -3.81 10.77; Al -3.36 0.42 -11.01; Ru -1.26 1.70 -11.47; Ru 5.07 1.01 10.77; Ru 2.96 1.70 -11.47; Ru 0.86 5.24 -10.73; Al -5.48 -0.39 10.77; Al 5.07 0.42 -11.02; Ru 0.85 -1.66 12.04; Ru 0.85 -4.63 -11.47; Al 0.85 3.06 -11.99; Al -1.26 -3.27 -11.99; Ru -3.37 -1.66 12.04; Al 2.96 -3.27 -11.99; Ru -1.26 4.67 12.04"}, "run_times": ["relaxations with the learned potential PET-MAD, which propose the guest's sites, 4 runs (128 to 144 atoms): 138 to 322 s each on 16 vCPUs (AMD EPYC).", "r²SCAN relaxation, 15 runs (128 to 145 atoms): 93 to 727 s each on 8 vCPUs (AMD EPYC, Intel Xeon).", "r²SCAN single point, with a search for lower electronic states, in the DFT code, 6 runs (128 to 145 atoms): 162 to 858 s each on 16 vCPUs (AMD EPYC).", "r²SCAN single point, with a search for lower electronic states, in the DFT code, 4 runs (129 to 145 atoms): 32 to 96 s each on one H100.", "PBEsol stresses of the perfect crystal, for its lattice, in the DFT code (2 atoms): 5 s on 16 vCPUs (AMD EPYC).", "PBEsol single point, with a search for lower electronic states, in the DFT code, 5 runs (129 to 145 atoms): 17 to 49 s each on one H200.", "PBEsol single point, with a search for lower electronic states, in the DFT code, 3 runs (128 to 145 atoms): 22 to 35 s each on one H100.", "RPBE stresses of the perfect crystal, for its lattice, in the DFT code (2 atoms): 5 s on 16 vCPUs (AMD EPYC).", "RPBE single point, with a search for lower electronic states, in the DFT code, 5 runs (129 to 145 atoms): 18 to 47 s each on one H200.", "RPBE single point, with a search for lower electronic states, in the DFT code, 3 runs (128 to 145 atoms): 21 to 38 s each on one H100.", "r²SCAN single point, with a search for lower electronic states, in the DFT code, 3 runs (144 to 145 atoms): 40 to 106 s each on one H200.", "r²SCAN relaxation, 4 runs (144 to 145 atoms): 481 to 1,282 s each on 16 vCPUs (AMD EPYC, Intel Xeon).", "r²SCAN relaxation, 3 runs (144 to 145 atoms): 31 to 45 s each on one H100."]}